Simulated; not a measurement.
{"series": "On α-AlF₃(01-12) at its fivefold site, one Al atom takes one H after another", "what_changes": "their number", "about": "These values are gathered from the members' own records, and the series may have further members that aren't given here. A pair of members is compared in the methods that have both. The methods disagree on it if two put it in opposite orders, each by more than any stated margin, and it's otherwise too close to tell if one is within that margin. Signs are counted likewise. A percentage is null where the mean size is within the margin. Agreement between methods doesn't show that they're right.", "quantities": [{"quantity": "the energy to take up the last ligand from its acid, in eV", "methods_and_checks": ["A model of a step in thermal atomic layer etching. Materials and reagents are varied systematically, so this pair needn't be a known or workable etch. Each value is the energy of its equation's right side less the left, so a large positive one is a very unfavourable step. What isn't in square brackets is a gas. Each gas is the one written molecule, though some would condense or form dimers, as those of Al and Ga do strongly. Plane-wave PAW DFT, with no zero-point terms. Learned potentials proposed the structures, r²SCAN+rVV10 converged them, and any other method is a single point on those. RPBE has no dispersion term, so can put a state that dispersion binds, as it does a large adsorbed molecule, far too high. This sort missed our check against the temperatures at which chlorosilanes and TiCl₄ begin to etch fluoride powders, which tests only an order. Over 17 cases, the energy of an atom's whole removal from one flat face in r²SCAN+rVV10 put 28 of 38 like pairs (74%) in the measured order, where the mark was 75% and chance gives 50%. Those cases rest on seven slabs, and no other ligand or sort of surface was tested. With two or more ligands on the atom, one search alone can miss a far lower form. "], "members": [{"member": "1", "note": "[surface] + H₂ → [Al with 1 H] + HF. By a learned potential, the surface with 1 H on its Al atom and 1 F fewer is metastable by about 0.5 eV.", "r²SCAN+rVV10": 2.39, "HSE06-D3(BJ)": 2.1, "rev-vdW-DF2": 2.15, "RPBE": 1.84, "ωB97M-V": 2.28}, {"member": "2", "note": "[Al with 1 H] + H₂ → [Al with 2 H] + HF. With 2 H, a form with a ligand on a neighbouring atom may lie lower. With 2 H, 1 H lies under the surface, and no way there was calculated. So that state's energy isn't that of binding on top. By a learned potential, the surface with 1 H on its Al atom and 1 F fewer is metastable by about 0.5 eV.", "r²SCAN+rVV10": 2.35, "HSE06-D3(BJ)": 2.06, "rev-vdW-DF2": 2.14, "RPBE": 1.87, "ωB97M-V": 2.25}, {"member": "3", "note": "[Al with 2 H] + H₂ → [Al with 3 H] + HF. With 2 H, a form with a ligand on a neighbouring atom may lie lower. With 2 H, 1 H lies under the surface, and no way there was calculated. So that state's energy isn't that of binding on top. With 3 H, a form with a ligand on a neighbouring atom may lie lower. With 3 H, 1 H lies under the surface, and no way there was calculated. So that state's energy isn't that of binding on top.", "r²SCAN+rVV10": 2.38, "HSE06-D3(BJ)": 2.1, "rev-vdW-DF2": 2.17, "RPBE": 1.86, "ωB97M-V": 2.3}], "agreement": {"margin": 0.03, "all methods but RPBE": {"on_each_member's_sign": {"agree": 3, "disagree": 0}, "on_each_pair's_order": {"agree": 0, "disagree": 0, "too_close_to_tell": 3}}, "all methods": {"on_each_member's_sign": {"agree": 3, "disagree": 0}, "on_each_pair's_order": {"agree": 0, "disagree": 0, "too_close_to_tell": 3}}, "HSE06-D3(BJ) against r²SCAN+rVV10": {"on_each_member's_sign": {"agree": 3, "disagree": 0}, "on_each_pair's_order": {"agree": 1, "disagree": 0, "too_close_to_tell": 2}, "mean_difference": -0.287, "mean_absolute_difference_as_percent_of_the_mean_size": 12.1, "mean_absolute_difference_in_changes_between_members_as_percent_of_their_mean_size": null}, "rev-vdW-DF2 against r²SCAN+rVV10": {"on_each_member's_sign": {"agree": 3, "disagree": 0}, "on_each_pair's_order": {"agree": 0, "disagree": 0, "too_close_to_tell": 3}, "mean_difference": -0.22, "mean_absolute_difference_as_percent_of_the_mean_size": 9.3, "mean_absolute_difference_in_changes_between_members_as_percent_of_their_mean_size": null}, "ωB97M-V against r²SCAN+rVV10": {"on_each_member's_sign": {"agree": 3, "disagree": 0}, "on_each_pair's_order": {"agree": 0, "disagree": 0, "too_close_to_tell": 3}, "mean_difference": -0.0967, "mean_absolute_difference_as_percent_of_the_mean_size": 4.1, "mean_absolute_difference_in_changes_between_members_as_percent_of_their_mean_size": null}, "RPBE against r²SCAN+rVV10": {"on_each_member's_sign": {"agree": 3, "disagree": 0}, "on_each_pair's_order": {"agree": 0, "disagree": 0, "too_close_to_tell": 3}, "mean_difference": -0.517, "mean_absolute_difference_as_percent_of_the_mean_size": 21.8, "mean_absolute_difference_in_changes_between_members_as_percent_of_their_mean_size": null}}}, {"quantity": "the energy for the atom to leave with its ligands, in eV", "methods_and_checks": ["A model of a step in thermal atomic layer etching. Materials and reagents are varied systematically, so this pair needn't be a known or workable etch. Each value is the energy of its equation's right side less the left, so a large positive one is a very unfavourable step. What isn't in square brackets is a gas. Each gas is the one written molecule, though some would condense or form dimers, as those of Al and Ga do strongly. Plane-wave PAW DFT, with no zero-point terms. Learned potentials proposed the structures, r²SCAN+rVV10 converged them, and any other method is a single point on those. RPBE has no dispersion term, so can put a state that dispersion binds, as it does a large adsorbed molecule, far too high. This sort missed our check against the temperatures at which chlorosilanes and TiCl₄ begin to etch fluoride powders, which tests only an order. Over 17 cases, the energy of an atom's whole removal from one flat face in r²SCAN+rVV10 put 28 of 38 like pairs (74%) in the measured order, where the mark was 75% and chance gives 50%. Those cases rest on seven slabs, and no other ligand or sort of surface was tested. With two or more ligands on the atom, one search alone can miss a far lower form. "], "members": [{"member": "1", "note": "[Al with 1 H] → [vacancy] + AlHF₂. By a learned potential, the surface with 1 H on its Al atom and 1 F fewer is metastable by about 0.5 eV. In r²SCAN+rVV10 the vacancy can heal by 0.7 eV.", "r²SCAN+rVV10": 4.93, "HSE06-D3(BJ)": 4.57, "rev-vdW-DF2": 4.13, "RPBE": 2.82, "ωB97M-V": 4.69}, {"member": "2", "note": "[Al with 2 H] → [vacancy] + AlH₂F. With 2 H, a form with a ligand on a neighbouring atom may lie lower. With 2 H, 1 H lies under the surface, and no way there was calculated. So that state's energy isn't that of binding on top. In r²SCAN+rVV10 the vacancy can heal by 0.7 eV.", "r²SCAN+rVV10": 4.42, "HSE06-D3(BJ)": 4.18, "rev-vdW-DF2": 3.76, "RPBE": 2.61, "ωB97M-V": 4.19}, {"member": "3", "note": "[Al with 3 H] → [vacancy] + AlH₃. With 3 H, a form with a ligand on a neighbouring atom may lie lower. With 3 H, 1 H lies under the surface, and no way there was calculated. So that state's energy isn't that of binding on top. In r²SCAN+rVV10 the vacancy can heal by 0.7 eV.", "r²SCAN+rVV10": 3.92, "HSE06-D3(BJ)": 3.78, "rev-vdW-DF2": 3.41, "RPBE": 2.46, "ωB97M-V": 3.68}], "agreement": {"margin": 0.03, "all methods but RPBE": {"on_each_member's_sign": {"agree": 3, "disagree": 0}, "on_each_pair's_order": {"agree": 3, "disagree": 0}}, "all methods": {"on_each_member's_sign": {"agree": 3, "disagree": 0}, "on_each_pair's_order": {"agree": 3, "disagree": 0}}, "HSE06-D3(BJ) against r²SCAN+rVV10": {"on_each_member's_sign": {"agree": 3, "disagree": 0}, "on_each_pair's_order": {"agree": 3, "disagree": 0}, "mean_difference": -0.247, "mean_absolute_difference_as_percent_of_the_mean_size": 5.6, "mean_absolute_difference_in_changes_between_members_as_percent_of_their_mean_size": 21.8}, "rev-vdW-DF2 against r²SCAN+rVV10": {"on_each_member's_sign": {"agree": 3, "disagree": 0}, "on_each_pair's_order": {"agree": 3, "disagree": 0}, "mean_difference": -0.657, "mean_absolute_difference_as_percent_of_the_mean_size": 14.8, "mean_absolute_difference_in_changes_between_members_as_percent_of_their_mean_size": 28.7}, "ωB97M-V against r²SCAN+rVV10": {"on_each_member's_sign": {"agree": 3, "disagree": 0}, "on_each_pair's_order": {"agree": 3, "disagree": 0}, "mean_difference": -0.237, "mean_absolute_difference_as_percent_of_the_mean_size": 5.4, "mean_absolute_difference_in_changes_between_members_as_percent_of_their_mean_size": 1.0}, "RPBE against r²SCAN+rVV10": {"on_each_member's_sign": {"agree": 3, "disagree": 0}, "on_each_pair's_order": {"agree": 3, "disagree": 0}, "mean_difference": -1.79, "mean_absolute_difference_as_percent_of_the_mean_size": 40.5, "mean_absolute_difference_in_changes_between_members_as_percent_of_their_mean_size": 64.4}}}, {"quantity": "the energy of the whole removal from this site, in eV", "methods_and_checks": ["A model of a step in thermal atomic layer etching. Materials and reagents are varied systematically, so this pair needn't be a known or workable etch. Each value is the energy of its equation's right side less the left, so a large positive one is a very unfavourable step. What isn't in square brackets is a gas. Each gas is the one written molecule, though some would condense or form dimers, as those of Al and Ga do strongly. Plane-wave PAW DFT, with no zero-point terms. Learned potentials proposed the structures, r²SCAN+rVV10 converged them, and any other method is a single point on those. RPBE has no dispersion term, so can put a state that dispersion binds, as it does a large adsorbed molecule, far too high. This sort missed our check against the temperatures at which chlorosilanes and TiCl₄ begin to etch fluoride powders, which tests only an order. Over 17 cases, the energy of an atom's whole removal from one flat face in r²SCAN+rVV10 put 28 of 38 like pairs (74%) in the measured order, where the mark was 75% and chance gives 50%. Those cases rest on seven slabs, and no other ligand or sort of surface was tested. With two or more ligands on the atom, one search alone can miss a far lower form. "], "members": [{"member": "1", "note": "[surface] + H₂ → [vacancy] + AlHF₂ + HF. In r²SCAN+rVV10 the vacancy can heal by 0.7 eV.", "r²SCAN+rVV10": 7.32, "HSE06-D3(BJ)": 6.67, "rev-vdW-DF2": 6.28, "RPBE": 4.66, "ωB97M-V": 6.97}, {"member": "2", "note": "[surface] + 2 H₂ → [vacancy] + AlH₂F + 2 HF. In r²SCAN+rVV10 the vacancy can heal by 0.7 eV.", "r²SCAN+rVV10": 9.16, "HSE06-D3(BJ)": 8.34, "rev-vdW-DF2": 8.04, "RPBE": 6.32, "ωB97M-V": 8.72}, {"member": "3", "note": "[surface] + 3 H₂ → [vacancy] + AlH₃ + 3 HF. In r²SCAN+rVV10 the vacancy can heal by 0.7 eV.", "r²SCAN+rVV10": 11.04, "HSE06-D3(BJ)": 10.05, "rev-vdW-DF2": 9.87, "RPBE": 8.04, "ωB97M-V": 10.51}], "agreement": {"margin": 0.03, "all methods but RPBE": {"on_each_member's_sign": {"agree": 3, "disagree": 0}, "on_each_pair's_order": {"agree": 3, "disagree": 0}}, "all methods": {"on_each_member's_sign": {"agree": 3, "disagree": 0}, "on_each_pair's_order": {"agree": 3, "disagree": 0}}, "HSE06-D3(BJ) against r²SCAN+rVV10": {"on_each_member's_sign": {"agree": 3, "disagree": 0}, "on_each_pair's_order": {"agree": 3, "disagree": 0}, "mean_difference": -0.82, "mean_absolute_difference_as_percent_of_the_mean_size": 8.9, "mean_absolute_difference_in_changes_between_members_as_percent_of_their_mean_size": 9.1}, "rev-vdW-DF2 against r²SCAN+rVV10": {"on_each_member's_sign": {"agree": 3, "disagree": 0}, "on_each_pair's_order": {"agree": 3, "disagree": 0}, "mean_difference": -1.11, "mean_absolute_difference_as_percent_of_the_mean_size": 12.1, "mean_absolute_difference_in_changes_between_members_as_percent_of_their_mean_size": 3.5}, "ωB97M-V against r²SCAN+rVV10": {"on_each_member's_sign": {"agree": 3, "disagree": 0}, "on_each_pair's_order": {"agree": 3, "disagree": 0}, "mean_difference": -0.44, "mean_absolute_difference_as_percent_of_the_mean_size": 4.8, "mean_absolute_difference_in_changes_between_members_as_percent_of_their_mean_size": 4.8}, "RPBE against r²SCAN+rVV10": {"on_each_member's_sign": {"agree": 3, "disagree": 0}, "on_each_pair's_order": {"agree": 3, "disagree": 0}, "mean_difference": -2.83, "mean_absolute_difference_as_percent_of_the_mean_size": 30.9, "mean_absolute_difference_in_changes_between_members_as_percent_of_their_mean_size": 9.1}}}, {"quantity": "the energy of the whole removal from the bulk crystal, in eV", "methods_and_checks": ["A model of a step in thermal atomic layer etching. Materials and reagents are varied systematically, so this pair needn't be a known or workable etch. Each value is the energy of its equation's right side less the left, so a large positive one is a very unfavourable step. What isn't in square brackets is a gas. Each gas is the one written molecule, though some would condense or form dimers, as those of Al and Ga do strongly. Plane-wave PAW DFT, with no zero-point terms. Learned potentials proposed the structures, r²SCAN+rVV10 converged them, and any other method is a single point on those. RPBE has no dispersion term, so can put a state that dispersion binds, as it does a large adsorbed molecule, far too high. This sort missed our check against the temperatures at which chlorosilanes and TiCl₄ begin to etch fluoride powders, which tests only an order. Over 17 cases, the energy of an atom's whole removal from one flat face in r²SCAN+rVV10 put 28 of 38 like pairs (74%) in the measured order, where the mark was 75% and chance gives 50%. Those cases rest on seven slabs, and no other ligand or sort of surface was tested. With two or more ligands on the atom, one search alone can miss a far lower form. "], "members": [{"member": "1", "note": "[Al's share of the crystal] + H₂ → AlHF₂ + HF.", "r²SCAN+rVV10": 5.05, "HSE06-D3(BJ)": 4.58, "rev-vdW-DF2": 4.35, "RPBE": 3.24, "ωB97M-V": 4.76}, {"member": "2", "note": "[Al's share of the crystal] + 2 H₂ → AlH₂F + 2 HF.", "r²SCAN+rVV10": 6.9, "HSE06-D3(BJ)": 6.25, "rev-vdW-DF2": 6.12, "RPBE": 4.9, "ωB97M-V": 6.51}, {"member": "3", "note": "[Al's share of the crystal] + 3 H₂ → AlH₃ + 3 HF.", "r²SCAN+rVV10": 8.78, "HSE06-D3(BJ)": 7.95, "rev-vdW-DF2": 7.94, "RPBE": 6.61, "ωB97M-V": 8.31}], "agreement": {"margin": 0.03, "all methods but RPBE": {"on_each_member's_sign": {"agree": 3, "disagree": 0}, "on_each_pair's_order": {"agree": 3, "disagree": 0}}, "all methods": {"on_each_member's_sign": {"agree": 3, "disagree": 0}, "on_each_pair's_order": {"agree": 3, "disagree": 0}}, "HSE06-D3(BJ) against r²SCAN+rVV10": {"on_each_member's_sign": {"agree": 3, "disagree": 0}, "on_each_pair's_order": {"agree": 3, "disagree": 0}, "mean_difference": -0.65, "mean_absolute_difference_as_percent_of_the_mean_size": 9.4, "mean_absolute_difference_in_changes_between_members_as_percent_of_their_mean_size": 9.7}, "rev-vdW-DF2 against r²SCAN+rVV10": {"on_each_member's_sign": {"agree": 3, "disagree": 0}, "on_each_pair's_order": {"agree": 3, "disagree": 0}, "mean_difference": -0.773, "mean_absolute_difference_as_percent_of_the_mean_size": 11.2, "mean_absolute_difference_in_changes_between_members_as_percent_of_their_mean_size": 3.8}, "ωB97M-V against r²SCAN+rVV10": {"on_each_member's_sign": {"agree": 3, "disagree": 0}, "on_each_pair's_order": {"agree": 3, "disagree": 0}, "mean_difference": -0.383, "mean_absolute_difference_as_percent_of_the_mean_size": 5.5, "mean_absolute_difference_in_changes_between_members_as_percent_of_their_mean_size": 4.8}, "RPBE against r²SCAN+rVV10": {"on_each_member's_sign": {"agree": 3, "disagree": 0}, "on_each_pair's_order": {"agree": 3, "disagree": 0}, "mean_difference": -1.99, "mean_absolute_difference_as_percent_of_the_mean_size": 28.8, "mean_absolute_difference_in_changes_between_members_as_percent_of_their_mean_size": 9.7}}}, {"quantity": "the energy to take up the last ligand from another reagent, in eV", "methods_and_checks": ["A model of a step in thermal atomic layer etching. Materials and reagents are varied systematically, so this pair needn't be a known or workable etch. Each value is the energy of its equation's right side less the left, so a large positive one is a very unfavourable step. What isn't in square brackets is a gas. Each gas is the one written molecule, though some would condense or form dimers, as those of Al and Ga do strongly. Plane-wave PAW DFT, with no zero-point terms. Learned potentials proposed the structures, r²SCAN+rVV10 converged them, and any other method is a single point on those. RPBE has no dispersion term, so can put a state that dispersion binds, as it does a large adsorbed molecule, far too high. This sort missed our check against the temperatures at which chlorosilanes and TiCl₄ begin to etch fluoride powders, which tests only an order. Over 17 cases, the energy of an atom's whole removal from one flat face in r²SCAN+rVV10 put 28 of 38 like pairs (74%) in the measured order, where the mark was 75% and chance gives 50%. Those cases rest on seven slabs, and no other ligand or sort of surface was tested. With two or more ligands on the atom, one search alone can miss a far lower form. "], "members": [{"member": "1", "note": "[surface] + SiH₄ → [Al with 1 H] + SiH₃F. By a learned potential, the surface with 1 H on its Al atom and 1 F fewer is metastable by about 0.5 eV.", "r²SCAN+rVV10": 1.23, "HSE06-D3(BJ)": 1.1, "rev-vdW-DF2": 1.05, "RPBE": 0.87, "ωB97M-V": 1.18}, {"member": "2", "note": "[Al with 1 H] + SiH₄ → [Al with 2 H] + SiH₃F. With 2 H, a form with a ligand on a neighbouring atom may lie lower. With 2 H, 1 H lies under the surface, and no way there was calculated. So that state's energy isn't that of binding on top. By a learned potential, the surface with 1 H on its Al atom and 1 F fewer is metastable by about 0.5 eV.", "r²SCAN+rVV10": 1.19, "HSE06-D3(BJ)": 1.06, "rev-vdW-DF2": 1.04, "RPBE": 0.9, "ωB97M-V": 1.15}, {"member": "3", "note": "[Al with 2 H] + SiH₄ → [Al with 3 H] + SiH₃F. With 2 H, a form with a ligand on a neighbouring atom may lie lower. With 2 H, 1 H lies under the surface, and no way there was calculated. So that state's energy isn't that of binding on top. With 3 H, a form with a ligand on a neighbouring atom may lie lower. With 3 H, 1 H lies under the surface, and no way there was calculated. So that state's energy isn't that of binding on top.", "r²SCAN+rVV10": 1.23, "HSE06-D3(BJ)": 1.1, "rev-vdW-DF2": 1.07, "RPBE": 0.89, "ωB97M-V": 1.2}], "agreement": {"margin": 0.03, "all methods but RPBE": {"on_each_member's_sign": {"agree": 3, "disagree": 0}, "on_each_pair's_order": {"agree": 0, "disagree": 0, "too_close_to_tell": 3}}, "all methods": {"on_each_member's_sign": {"agree": 3, "disagree": 0}, "on_each_pair's_order": {"agree": 0, "disagree": 0, "too_close_to_tell": 3}}, "HSE06-D3(BJ) against r²SCAN+rVV10": {"on_each_member's_sign": {"agree": 3, "disagree": 0}, "on_each_pair's_order": {"agree": 2, "disagree": 0, "too_close_to_tell": 1}, "mean_difference": -0.13, "mean_absolute_difference_as_percent_of_the_mean_size": 10.7, "mean_absolute_difference_in_changes_between_members_as_percent_of_their_mean_size": null}, "rev-vdW-DF2 against r²SCAN+rVV10": {"on_each_member's_sign": {"agree": 3, "disagree": 0}, "on_each_pair's_order": {"agree": 0, "disagree": 0, "too_close_to_tell": 3}, "mean_difference": -0.163, "mean_absolute_difference_as_percent_of_the_mean_size": 13.4, "mean_absolute_difference_in_changes_between_members_as_percent_of_their_mean_size": null}, "ωB97M-V against r²SCAN+rVV10": {"on_each_member's_sign": {"agree": 3, "disagree": 0}, "on_each_pair's_order": {"agree": 1, "disagree": 0, "too_close_to_tell": 2}, "mean_difference": -0.04, "mean_absolute_difference_as_percent_of_the_mean_size": 3.3, "mean_absolute_difference_in_changes_between_members_as_percent_of_their_mean_size": null}, "RPBE against r²SCAN+rVV10": {"on_each_member's_sign": {"agree": 3, "disagree": 0}, "on_each_pair's_order": {"agree": 0, "disagree": 0, "too_close_to_tell": 3}, "mean_difference": -0.33, "mean_absolute_difference_as_percent_of_the_mean_size": 27.1, "mean_absolute_difference_in_changes_between_members_as_percent_of_their_mean_size": null}}}, {"quantity": "the energy of the whole removal from this site by that reagent, in eV", "methods_and_checks": ["A model of a step in thermal atomic layer etching. Materials and reagents are varied systematically, so this pair needn't be a known or workable etch. Each value is the energy of its equation's right side less the left, so a large positive one is a very unfavourable step. What isn't in square brackets is a gas. Each gas is the one written molecule, though some would condense or form dimers, as those of Al and Ga do strongly. Plane-wave PAW DFT, with no zero-point terms. Learned potentials proposed the structures, r²SCAN+rVV10 converged them, and any other method is a single point on those. RPBE has no dispersion term, so can put a state that dispersion binds, as it does a large adsorbed molecule, far too high. This sort missed our check against the temperatures at which chlorosilanes and TiCl₄ begin to etch fluoride powders, which tests only an order. Over 17 cases, the energy of an atom's whole removal from one flat face in r²SCAN+rVV10 put 28 of 38 like pairs (74%) in the measured order, where the mark was 75% and chance gives 50%. Those cases rest on seven slabs, and no other ligand or sort of surface was tested. With two or more ligands on the atom, one search alone can miss a far lower form. "], "members": [{"member": "1", "note": "[surface] + SiH₄ → [vacancy] + AlHF₂ + SiH₃F. In r²SCAN+rVV10 the vacancy can heal by 0.7 eV.", "r²SCAN+rVV10": 6.16, "HSE06-D3(BJ)": 5.68, "rev-vdW-DF2": 5.17, "RPBE": 3.69, "ωB97M-V": 5.87}, {"member": "2", "note": "[surface] + 2 SiH₄ → [vacancy] + AlH₂F + 2 SiH₃F. In r²SCAN+rVV10 the vacancy can heal by 0.7 eV.", "r²SCAN+rVV10": 6.85, "HSE06-D3(BJ)": 6.34, "rev-vdW-DF2": 5.84, "RPBE": 4.38, "ωB97M-V": 6.52}, {"member": "3", "note": "[surface] + 3 SiH₄ → [vacancy] + AlH₃ + 3 SiH₃F. In r²SCAN+rVV10 the vacancy can heal by 0.7 eV.", "r²SCAN+rVV10": 7.57, "HSE06-D3(BJ)": 7.05, "rev-vdW-DF2": 6.56, "RPBE": 5.12, "ωB97M-V": 7.2}], "agreement": {"margin": 0.03, "all methods but RPBE": {"on_each_member's_sign": {"agree": 3, "disagree": 0}, "on_each_pair's_order": {"agree": 3, "disagree": 0}}, "all methods": {"on_each_member's_sign": {"agree": 3, "disagree": 0}, "on_each_pair's_order": {"agree": 3, "disagree": 0}}, "HSE06-D3(BJ) against r²SCAN+rVV10": {"on_each_member's_sign": {"agree": 3, "disagree": 0}, "on_each_pair's_order": {"agree": 3, "disagree": 0}, "mean_difference": -0.503, "mean_absolute_difference_as_percent_of_the_mean_size": 7.3, "mean_absolute_difference_in_changes_between_members_as_percent_of_their_mean_size": 2.8}, "rev-vdW-DF2 against r²SCAN+rVV10": {"on_each_member's_sign": {"agree": 3, "disagree": 0}, "on_each_pair's_order": {"agree": 3, "disagree": 0}, "mean_difference": -1.0, "mean_absolute_difference_as_percent_of_the_mean_size": 14.6, "mean_absolute_difference_in_changes_between_members_as_percent_of_their_mean_size": 1.4}, "ωB97M-V against r²SCAN+rVV10": {"on_each_member's_sign": {"agree": 3, "disagree": 0}, "on_each_pair's_order": {"agree": 3, "disagree": 0}, "mean_difference": -0.33, "mean_absolute_difference_as_percent_of_the_mean_size": 4.8, "mean_absolute_difference_in_changes_between_members_as_percent_of_their_mean_size": 5.7}, "RPBE against r²SCAN+rVV10": {"on_each_member's_sign": {"agree": 3, "disagree": 0}, "on_each_pair's_order": {"agree": 3, "disagree": 0}, "mean_difference": -2.46, "mean_absolute_difference_as_percent_of_the_mean_size": 35.9, "mean_absolute_difference_in_changes_between_members_as_percent_of_their_mean_size": 1.4}}}]}